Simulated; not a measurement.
{"formula": "Mg4In2Bi", "space_group": "I-42d", "property": "plasma frequency and Fermi velocity", "method": {"name": "r²SCAN", "program": "The DFT code and BoltzTraP2 26.3.1", "known_error": "In our tests on 28 metals, its plasma frequencies missed the measured ones by 13% in the median and were mostly too high, most of all in the magnets Fe and FeSn, at 1.7 and 2.6 times the measured."}, "notes": ["BoltzTraP2 interpolated the bands from 7576 irreducible k-points. The sums over the Fermi surface are at 300 K, without spin–orbit coupling. The plasma frequency is Drude's, unscreened. All electrons are taken to have one mean free path λ, which isn't calculated. Correlations that make electrons heavier are left out."], "structure": {"cell": {"a": 8.779, "c": 9.104}, "sites": [["Mg", "16e", 0.0835, 0.1669, 0.293], ["In", "8d", 0.3813, 0.25, 0.125], ["Bi", "4a", 0, 0, 0]], "relaxed_in": "r²SCAN", "starting_structure": "a calculated one from the Alexandria database"}, "values": {"plasma_frequency_eV": 4.06, "rms_fermi_velocity_1e5_m_per_s": 5.84, "resistivity_times_mean_free_path_1e-16_ohm_m2": 19.1, "lowest_plasma_frequency_eV": 4.0, "highest_plasma_frequency_eV": 4.08, "resistivity_times_mean_free_path_along_best_axis_1e-16_ohm_m2": 18.7, "resistivity_times_mean_free_path_along_worst_axis_1e-16_ohm_m2": 20.2}, "ground_state": {"method": "r²SCAN", "program": "dft", "energy_above_hull_meV_per_atom": 138, "magnetic_order": "none"}, "notes_on_the_results": {"notes": ["The plasma frequency is 4.08 eV in the ab plane and 4.00 along c, with a root mean square of 4.06. On their own k-mesh, these sums have 0.46 states per eV and atom at the Fermi level.", "The resistivity times λ is 18.7 × 10⁻¹⁶ Ω m² in the ab plane and 20.2 along c, with a harmonic mean of 19.1."]}, "run_times": {"this_property": ["r²SCAN single point with band energies, 17 runs (14 atoms, 5×5×5 k-mesh): from 11 s (bands at 30 k-points) to 5.5 min (bands at 1,894 k-points) on 16 vCPUs (Intel Xeon), summing to 31 min.", "BoltzTraP2, band interpolation and Boltzmann transport, 6 runs (14 atoms, 6 bands): from 4 s (30 irreducible k-points) to 53 s (2,844 irreducible k-points) on 4 vCPUs (AMD EPYC), summing to 85 s.", "BoltzTraP2, band interpolation and Boltzmann transport (14 atoms, 6 bands, 7,576 irreducible k-points): 4.3 min on 32 vCPUs (AMD EPYC).", "Together these used 11 vCPU-hours."]}}